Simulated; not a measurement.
{"formula": "C5H6Br2N2", "space_group": "Cmce", "property": "refractive index and optical absorption", "method": {"name": "r²SCAN+rVV10 by independent particles, moved to HSE06's gap, without excitons, local fields, phonons or spin–orbit coupling", "program": "dft", "known_error": "In our tests on three crystals of molecules or rare-gas atoms the refractive index was 6 to 9% too high, partly because their relaxed cells are denser than the measured ones."}, "notes": ["Local fields, which are strong in a molecule or a molecular ion, would lower the index most along its bonds, and can halve the birefringence.", "The onsets rest on HSE06's gap, which is too narrow in such crystals, and leave out excitons, which lower a real edge and so take back much of that error, or reverse it. In our two tests, that gap lay 0.3 and 0.4 eV above the measured edge of absorption.", "The remaining notes are on the crystal's structure and ground state.", "In a crystal of molecules, the gap in r²SCAN+rVV10 was typically 35 to 45% narrower than by G₀W₀ in our tests."], "structure": {"cell": {"a": 6.678, "b": 11.528, "c": 19.419}, "sites": [["C", "8f", 0, 0.1108, 0.0759], ["C", "8f", 0, 0.151, 0.1445], ["C", "8f", 0, 0.1555, 0.6031], ["C", "8f", 0, 0.1896, 0.0231], ["C", "8f", 0, 0.1904, 0.536], ["H", "8f", 0, -0.0052, 0.1936], ["H", "8f", 0, 0.0181, 0.0676], ["H", "8f", 0, 0.1185, 0.247], ["H", "8f", 0, 0.1281, 0.4945], ["H", "8f", 0, 0.1618, 0.9697], ["H", "8f", 0, 0.2045, 0.7055], ["N", "8f", 0, 0.0826, 0.1993], ["N", "8f", 0, 0.2326, 0.655], ["Br", "8f", 0, -0.0016, 0.6283], ["Br", "8f", 0, 0.2109, 0.8266]], "relaxed_in": "r²SCAN+rVV10", "starting_structure": "a measured one from the Crystallography Open Database"}, "values": {"refractive_index_at_long_wavelengths": 1.82, "electronic_permittivity": 3.32, "refractive_index_at_589_nm": 1.88, "refractive_index_at_589_nm_by_polarisation": {"along a": 1.58, "along b": 2.08, "along c": 1.95}, "birefringence_at_long_wavelengths": 0.434, "birefringence_at_589_nm": 0.501, "abbe_number": 18, "onset_of_direct_absorption_at_1_per_μm_eV": 3.93, "onset_above_band_gap_eV": 0.1, "onset_of_direct_absorption_at_10_per_μm_eV": 4.16, "direct_absorption_at_589_nm_per_μm": 0, "efficiency_of_an_ideal_solar_cell_0.5_μm_thick_by_direct_absorption_percent": 0.1}, "ground_state": {"method": "r²SCAN+rVV10", "program": "dft", "energy_above_hull_meV_per_atom": 218, "magnetic_order": "none"}, "notes_on_the_results": {"notes": ["Every transition is moved up by 0.80 eV, which makes the least direct gap 3.86 eV, as in HSE06. The band gap in HSE06 is 3.83 eV, and without phonons nothing is absorbed between the two.", "The transition across r²SCAN+rVV10's least direct gap, at Γ, is weak: its Kane energy 2|p|²/m is 0.02 eV, as a mean over polarisations (0.00 along a, 0.04 along b and 0.03 along c). Several states lie at each end, and the Kane energy is summed over those at one end. The first transition at that point whose mean Kane energy is 1 eV or more lies 0.40 eV higher.", "Some polarisation reaches 1 per μm at 3.90 eV, and at 4.19 eV all of them do, a spread of 0.29 eV. By axis, it is first reached at 4.19 eV along a, 3.90 eV along b and 3.92 eV along c.", "Up to 11 eV, the mean ε₂, smoothed by 0.1 eV, has peaks of 4.6 at 4.3 eV, 4.2 at 6.1 eV, 2.1 at 7.2 eV and 2.7 at 9.4 eV."]}, "run_times": {"this_property": ["HSE06 single point with band energies (60 atoms, 9 k-points, bands at 6 k-points): 39 s on 16 vCPUs (Intel Xeon).", "r²SCAN+rVV10 single point with independent-particle optics (60 atoms, 24 k-points, 12-point k-mesh for the optics, 266 bands, k·p interpolation between the k-points): 71 s on 16 vCPUs (Intel Xeon).", "r²SCAN+rVV10 single point with independent-particle optics (60 atoms, 24 k-points, 1 k-point for the optics, 90 empty bands): 37 s on 16 vCPUs (Intel Xeon).", "Together these used 39 vCPU-minutes."]}}